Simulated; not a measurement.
{"formula": "Rb8Au5Br", "space_group": "I-4", "property": "orbital make-up of the electronic states", "method": {"name": "r²SCAN, with Löwdin's projections of the states", "program": "our DFT code", "known_error": "In our tests on 61 crystals, our DFT code and VASP agreed within 0.05 eV on a centre and 1 point on a share nine times in ten, but another choice of orbitals often changes a share by 10 to 60% of itself, and typically moves a centre by 0.1 eV, or by 0.3 for an early metal's d and 0.7 for a metal's p."}, "notes": ["Our DFT code projects the states on free atoms' orbitals, made orthogonal by Löwdin's method, and our own script averages over energy, so counts and shares are approximate.", "A shell's centre is the mean energy of the middle 80% of its filled states, over all its element's atoms, and its marks are the means around their 10% and 90% points. Its count includes its share of the bonds, so a formally empty shell has one too.", "Energies are from the Fermi level, and states are counted down to −12 eV, or −17 for Rb 4p and Br 4p. A shell may have gaps between its marks, so its centre is a mean and needn't be a level. Weight in a distant band can pull a mark far out, and the centre too.", "Densities of states are of both spins, and are converged to about 5%, except beside narrow peaks and in dips. Those at the Fermi level are averaged over about 0.1 eV, so beside a steep edge they take in its tail.", "The empty d shell of Rb isn't projected on, though those of Ca, Sr and Ba are. So the other atoms' figures take in part of that weight, and can read up to about a fifth higher than they would beside one of those three.", "These states are calculated without spin–orbit coupling, which would split Au 5d, Br 4p and Rb 4p."], "caution": "Some of these results are doubtful; see the notes after them.", "values": {"filled_shells": {"Rb 4p": {"electrons_per_atom": 6.0, "centre_eV": -13.25, "lower_mark_eV": -13.4, "upper_mark_eV": -13.1}, "Au 5d": {"electrons_per_atom": 9.9, "centre_eV": -4.24, "lower_mark_eV": -4.3, "upper_mark_eV": -4.1}, "Br 4p": {"electrons_per_atom": 5.8, "centre_eV": -5.02, "lower_mark_eV": -5.1, "upper_mark_eV": -4.8}}, "states_at_the_fermi_level_per_eV_per_atom": 0.67, "mean_states_per_eV_per_atom_in_ranges_from_the_fermi_level": {"−1.5 to 0 eV": 0.095, "−0.3 to 0 eV": 0.48, "0 to 0.3 eV": 0.61, "0 to 1.5 eV": 0.62}, "shares_at_the_fermi_level_percent": {"Br 4p": 1, "Au 5d": 1, "the rest": 98}, "states_at_the_fermi_level_per_eV_per_atom_of_its_element": {"Au 5d": 0.01, "Br 4p": 0.093}}, "structure": {"cell": {"a": 10.363, "c": 10.33}, "sites": [["Rb", "8g", 0.0735, 0.1753, 0.2987], ["Rb", "8g", 0.0753, 0.3248, 0.9475], ["Au", "2a", 0, 0, 0], ["Au", "8g", 0.127, 0.2499, 0.622], ["Br", "2c", 0, 0.5, 0.25]], "relaxed_in": "r²SCAN", "starting_structure": "a calculated one from the Alexandria database"}, "ground_state": {"method": "r²SCAN", "program": "our DFT code", "energy_above_hull_meV_per_atom": 36, "magnetic_order": "none"}, "notes_on_the_results": {"notes": ["Within 1.5 eV of the Fermi level the density of states, per eV and atom and averaged over about 0.1 eV, is highest (0.83) at +1.05 eV. Unaveraged, it is under 0.002, as in a gap or a very light band, from about −3.13 to −0.28 eV.", "The rest of the states lies in shells that aren't named, such as most elements' outer s, or in no orbital, as between the atoms. At the Fermi level it is so large that the named shells are a poor description. Most metals' empty p shells aren't projected on, so their neighbours' counts and shares take in part of that weight.", "The remaining notes are on the crystal's structure and ground state.", "The ground state's Fermi level lies about 0.2 eV above a gap of about 2.9 eV, with 2 electrons between them for every 14 atoms."]}, "run_times": {"this_property": ["Our DFT code, r²SCAN single point with density of states (14 atoms, 5×5×5 k-mesh, 9×9×9 k-mesh for the density of states): 2.4 min on 16 vCPUs (Intel Xeon)."]}}